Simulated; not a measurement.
{"formula": "Cs3Nb2AsSe11", "space_group": "Cc", "property": "relaxed structure and ground state", "method": {"name": "RPBE", "program": "dft", "in_general": "The crystal is relaxed with density functional theory in a plane-wave PAW code, using RPBE, a GGA functional, with spin. DFT starts from a learned potential's guess (PET-MAD or PET-OMat) where that lies near the starting structure, and from the starting structure too where the guess goes far. A few collinear magnetic orders are tried wherever a moment survives, and the relaxation keeps the starting symmetry unless such an order lowers it. All this is at 0 K, for perfectly ordered crystals, without zero-point energy, spin–orbit coupling, a Hubbard U or long-range dispersion forces."}, "values": {"volume_Å3_per_atom": 39.26, "density_g_per_cm3": 3.8, "formation_energy_eV_per_atom": -0.74, "band_gap_eV": 1.25, "least_direct_gap_eV": 1.33, "magnetic_order": "none"}, "structure": {"cell": {"a": 16.12, "b": 15.184, "c": 10.955, "beta": 95.41}, "sites": [["Cs", "4a", 0, 0.0701, 0], ["Cs", "4a", 0.125, 0.4065, 0.7536], ["Cs", "4a", 0.2583, 0.0693, 0.6423], ["Nb", "4a", 0.202, 0.2291, 0.2652], ["Nb", "4a", 0.3884, 0.2991, 0.0927], ["As", "4a", 0.4674, 0.1692, 0.8422], ["Se", "4a", 0.0259, 0.1619, 0.6703], ["Se", "4a", 0.106, 0.2929, 0.0831], ["Se", "4a", 0.1162, 0.3337, 0.409], ["Se", "4a", 0.1451, 0.0912, 0.3186], ["Se", "4a", 0.2231, 0.2074, 0.0296], ["Se", "4a", 0.3041, 0.4419, 0.0298], ["Se", "4a", 0.3011, 0.3927, 0.2361], ["Se", "4a", 0.3118, 0.2626, 0.4535], ["Se", "4a", 0.3653, 0.1849, 0.2867], ["Se", "4a", 0.4088, 0.1252, 0.0334], ["Se", "4a", 0.408, 0.3139, 0.8547]], "relaxed_in": "RPBE", "starting_structure": "a measured one from the Crystallography Open Database", "before_relaxation": {"space_group": "Cc", "cell": {"a": 15.254, "b": 13.748, "c": 10.187, "beta": 98.37}, "sites": [["Cs", "4a", 0, 0.0683, 0], ["Cs", "4a", 0.1088, 0.4239, 0.7581], ["Cs", "4a", 0.2521, 0.0761, 0.6726], ["Nb", "4a", 0.1986, 0.2302, 0.2736], ["Nb", "4a", 0.3805, 0.2973, 0.0875], ["As", "4a", 0.4662, 0.1649, 0.8272], ["Se", "4a", 0.0277, 0.1669, 0.6697], ["Se", "4a", 0.0895, 0.3078, 0.084], ["Se", "4a", 0.1156, 0.336, 0.4323], ["Se", "4a", 0.1316, 0.0873, 0.3293], ["Se", "4a", 0.2045, 0.2109, 0.0186], ["Se", "4a", 0.2949, 0.4583, 0.0279], ["Se", "4a", 0.3017, 0.4036, 0.2461], ["Se", "4a", 0.3247, 0.2558, 0.4738], ["Se", "4a", 0.3655, 0.17, 0.2918], ["Se", "4a", 0.3957, 0.1104, 0.0126], ["Se", "4a", 0.3973, 0.3198, 0.8341]]}}, "measured": ["Measured at an unlisted temperature: a = 15.254 Å, b = 13.748 Å, c = 10.187 Å and β = 98.37° (Do and Kanatzidis, Journal of Alloys and Compounds 381, 41, 2004; COD 1536475). The relaxed volume is 26.3% larger. In the measured cell, the relaxed fractional coordinates put the farthest atom 0.33 Å from its measured place. One Cs atom's nearest neighbours in the measured crystal include Se at 3.56 Å, and in the relaxed one those two lie 4.04 Å apart."], "notes_on_the_results": {"notes": ["Relaxed Cs₃Nb₂AsSe₁₁: space group Cc, 34 atoms in the primitive cell, 39.26 Å³ per atom, 3.80 g/cm³", "Neighbours: Cs1 has 10 Se at 3.75 to 4.41 Å [1 more Se at 4.64 Å]. Cs2 has 10 Se at 3.92 to 4.58 Å [2 more Se at 4.80 to 4.93 Å]. Cs3 has 7 Se at 3.70 to 4.46 Å and 1 As at 4.13 Å [3 more Se at 4.74 to 4.81 Å]. Nb1 has 7 Se at 2.38 to 2.99 Å [distorted NbSe₇ pentagonal bipyramid]. Nb2 has 7 Se at 2.37 to 3.03 Å [distorted NbSe₇ pentagonal bipyramid]. As has 3 Se (1 at 2.41, 1 at 2.44 and 1 at 2.47 Å) and 1 Cs at 4.13 Å. Se1 and Se4 have 1 Nb at 2.37 to 2.38 Å and 4 Cs at 3.70 to 4.11 Å. Se2 and Se8 have 1 Se at 2.40 to 2.41 Å, 1 Nb at 2.59 to 2.64 Å (Se–Se–Nb 64 to 65°) and 2 Cs at 3.74 to 4.04 Å. Se3 and Se10 have 1 As at 2.44 to 2.47 Å, 1 Nb at 2.71 to 2.75 Å (As–Se–Nb 90 to 111°) and 2 Cs at 3.92 to 4.30 Å. Se5 has 1 Se at 2.41 Å, 2 Nb at 2.66 and 3.03 Å and 3 Cs (1 at 4.14, 1 at 4.40 and 1 at 4.46 Å). Se6 has 1 Se at 2.38 Å, 1 Nb at 2.62 Å (Se–Se–Nb 63°) and 3 Cs (1 at 3.75, 1 at 4.02 and 1 at 4.58 Å). Se7 has 1 Se at 2.38 Å, 2 Nb at 2.62 and 2.99 Å and 2 Cs at 4.15 and 4.18 Å. Se9 has 1 Se at 2.40 Å, 2 Nb at 2.71 and 2.80 Å and 2 Cs at 4.46 Å. Se11 has 1 As at 2.41 Å, 1 Nb at 2.66 Å (As–Se–Nb 94°) and 1 Cs at 4.41 Å. The shortest Nb–Nb distance is 3.85 Å.", "Formation energy: −0.740 eV per atom, from bcc Cs (space group Im-3m), bcc Nb (space group Im-3m), grey As (space group R-3m) and trigonal Se (space group P3_121).", "Magnetism: no moments survive from a start with parallel spins.", "Band gap (RPBE): 1.25 eV, indirect, from Γ to the zone-boundary point k = (1, 0, −0.5). The least direct gap is 1.33 eV, at a point near k = (0.83, 0, −0.45). Here k is in the reciprocal axes of the conventional cell."]}, "run_times": {"this_calculation": ["The learned potential PET-MAD, first guess at the structure, which DFT may not use (34 atoms): 17 s on 4 vCPUs (AMD EPYC).", "RPBE single point (34 atoms, 12 k-points, spin-polarised): 24 s on 16 vCPUs (AMD EPYC).", "RPBE relaxation, 3 runs (34 atoms): from 30 s (32 k-points, 2 steps) to 51 s (8 k-points, 8 steps) on 16 vCPUs (AMD EPYC), summing to 2.0 min.", "RPBE single point with band energies, 3 runs (34 atoms, 8 k-points): from 25 s (bands at 15 k-points) to 99 s (bands at 30 k-points) on 16 vCPUs, summing to 2.6 min.", "Together these used 81 vCPU-minutes."]}}